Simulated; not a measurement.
{"title": "On bare monoclinic HfO₂(-111), one Hf atom takes 1 Me₂amd", "sort": "removal by an acid", "process": "A model of a step in thermal atomic layer etching. Materials and reagents are varied systematically, so this pair needn't be a known or workable etch.", "surface": "bare monoclinic HfO₂(-111). The reacting atom is one of the top Hf atoms, chosen for its low coordination. It starts with 6 O as neighbours.", "notation": "Each energy is that of its equation's right side less the left, so it's negative where energy is released. What isn't in square brackets is a gas. Me₂amd is N,N'-dimethylacetamidinate.", "series": [{"series": "On oxides, a metal atom takes 1 Me₂amd", "what_changes": "the surface", "here": "bare monoclinic HfO₂(-111)"}, {"series": "On bare monoclinic HfO₂(-111), one Hf atom takes 1 of an anionic ligand", "what_changes": "the ligand", "here": "Me₂amd"}, {"series": "On bare monoclinic HfO₂(-111), one Hf atom takes one Me₂amd after another", "what_changes": "their number", "here": 1}], "method": {"slab": "The slab was cut from the bulk crystal, with 3 trilayers, of which the lowest is held. Its back is bare and relaxed. For this record DFT relaxed all but the 36 held atoms of the slab's 108 (Hf₃₆O₇₂), in a periodic cell of 11.87 by 12.09 Å at 114° (1.31 nm²) that is 27.5 Å high.", "dft": "Plane-wave PAW DFT in our DFT code, with a cutoff of 570 eV (around which the plane waves fade out), the Γ point alone, Gaussian smearing of 0.02 eV and a dipole correction. Each gas is one molecule in a box, at the same cutoff. Structures were converged on r²SCAN+rVV10's own forces, to 0.03 eV/Å unless a doubt says otherwise, by our optimiser, in which a learned potential only chooses the next point. Each energy is then a single point with a search for lower electronic states, magnetic ones included. The values in HSE06-D3(BJ), rev-vdW-DF2, RPBE and ωB97M-V are such single points on r²SCAN+rVV10's structures, and not those methods' own minima or saddles. RPBE has no dispersion term, so can put a state that dispersion binds, as it does a large adsorbed molecule, far too high.", "search": "Each changed surface was searched with the potential PET-MAD-S 1.6, learned from r²SCAN without spin, with D3(BJ) added, in 432 relaxations from random starts, short hot dynamics, ligands placed anew, hops of anions and hops of protons. Only forms in which every ligand is whole and bonded to the reacting atom, and no other metal atom has moved by over 1.6 Å, were counted. Those counts include a deeper search, from new starts and with more moves of anions, for the surface with 1 Me₂amd on its Hf atom and 1 H on its O atoms. Molecules' shapes and spins were searched with the learned potential OrbMol-v2. DFT relaxed the lowest one or few of each, and its own lowest is given. A lower form may exist."}, "known_errors": ["This sort missed our check against whether acetylacetone etches oxide powders continuously, a little or not at all, which tests only an order. Over 9 cases, the energy of an atom's whole removal from one flat face in r²SCAN+rVV10 put 7 of 20 like pairs (35%) in the measured order, where the mark was 75% and chance gives 50%. So these energies alone don't tell which oxides an acid etches. No other acid was tested. Split afterwards, 4 of 6 pairs of one valence were right, but only 3 of the other 14. The likely reason is that these energies lack the entropy of the gas that is used up, and so favour a metal that takes more ligands.", "A search with twice the effort and another seed led DFT to a form of one of the changed surfaces over 0.1 eV lower in 11 of 46 repeated cases (by up to 1.33 eV). Those repeats were made without any deeper search. On halides, slabs with 1.5 to 2.1 times the atoms changed 12 cases' energies by 0.076 eV on average (2.1% of their mean size), and by at most 0.22. VASP, on the same structures and where it found the same total moments, changed 26 cases' energies by 0.035 eV on average (1.3% of their mean size), and by at most 0.18. A finer k-mesh changed 24 cases' energies by 0.007 eV on average (0.2% of their mean size), and by at most 0.08.", "With two or more ligands on the atom, one search alone can miss a far lower form. ", "Molecules and crystals passed our check of the changes between like cases, against measured or tabulated enthalpies, which include the vibrations that these energies lack. r²SCAN+rVV10's mean errors, with their shares of the enthalpies' mean size, were 0.17 eV (5%) for 19 sublimations of halides, 0.10 eV (9%) for 13 gaseous dimers and adducts, 0.31 eV (33%) for 9 gas reactions that each exchange two to four F for Cl (half of it from InF₃ alone) and 0.33 eV (35%) for 4 reactions that form gaseous acetylacetonates. In the first two groups its values mostly lie above the enthalpies. On r²SCAN+rVV10's structures the four shares were 4, 8, 50 and 52% in HSE06-D3(BJ); 11, 10, 39 and 46% in rev-vdW-DF2; 43, 42, 41 and 53% in RPBE; 4, 5, 35 and 24% in ωB97M-V.", "Energies are electronic ones, extrapolated to no smearing, with no zero-point, thermal or entropy terms and no spin–orbit coupling. They hold for this slab and coverage, and the slab's size wasn't varied for this case.", "These are differences between minima. No barrier was calculated, nor any decomposition of the ligands, and each gas is the one written molecule, though some would condense or form larger ones."], "values": [{"quantity": "energy to take up the last ligand from its acid", "definition": "[the starting surface] + H(Me₂amd) → [the surface with 1 Me₂amd on its Hf atom and 1 H on its O atoms]", "eV": {"r²SCAN+rVV10": -2.32, "HSE06-D3(BJ)": -2.35, "rev-vdW-DF2": -1.94, "RPBE": -0.49, "ωB97M-V": -2.41}, "agreement": "The 4 methods with dispersion agree on the sign, and span 0.47 eV, or 20% of r²SCAN+rVV10's value. RPBE, without dispersion, has the same sign as r²SCAN+rVV10."}], "states": {"about": "All of these are r²SCAN+rVV10's, unless a key names another method. An atom's number is its place in the cell, and a bonded neighbour is any atom within about 1.3 times the sum of the covalent radii. A slab's gap and edges are those of the whole thin slab at its k-points, surface states and underside included, so they aren't the material's own. The dipole is the whole cell's, and is positive where its positive end is on top. Numbers differ from state to state. Positions are those of the reacting atom, its ligands and their bonded neighbours, or of the atoms around a vacancy, with the vacuum along +z.", "each": [{"state": "the starting surface", "formula": "Hf₃₆O₇₂", "bonded_neighbours_Å": {"Hf99": "O106 1.97, O75 1.99, O96 2.11, O78 2.24, O102 2.26, O105 2.26"}, "bonds_that_tie_it_to_the_surface_Å": {"Hf99": [1.97, 1.99, 2.11, 2.24, 2.26, 2.26]}, "bader_charges_e": {"Hf99": 2.69}, "gap_eV": {"r²SCAN+rVV10": 4.56, "HSE06-D3(BJ)": 5.67}, "band_edges_from_the_vacuum_eV": {"r²SCAN+rVV10": {"highest_filled": -6.86, "lowest_empty": -2.3}, "HSE06-D3(BJ)": {"highest_filled": -7.54, "lowest_empty": -1.87}}, "dipole_e_Å": 0.0, "positions_Å": "O75 -0.26 2.71 12.28; O78 -3.05 3.57 12.62; O96 0.09 5.15 13.83; Hf99 -1.19 3.47 13.87; O102 -2.40 1.60 14.22; O105 -2.34 5.36 14.33; O106 0.33 2.60 14.77"}, {"state": "the surface with 1 Me₂amd on its Hf atom and 1 H on its O atoms", "formula": "Hf₃₆C₄H₁₀N₂O₇₂", "other_starts_relaxed_by_dft_lie_higher_by_eV": [0.1, 0.15], "bonded_neighbours_Å": {"Hf99": "O75 2.11, O96 2.12, O78 2.13, O106 2.19, O102 2.21, O105 2.22, N109 2.24", "H124": "O106 0.96"}, "bonds_that_tie_it_to_the_surface_Å": {"Hf99": [2.11, 2.12, 2.13, 2.19, 2.21, 2.22]}, "ligands'_bonds_to_metal_atoms_Å": ["Me₂amd: N109–Hf99 2.24, N113–Hf89 2.24"], "rise_from_its_starting_place_Å": 0.07, "bader_charges_e": {"Hf99": 2.74, "N109": -1.3, "N113": -1.3, "sum over the ligands": -0.63}, "gap_eV": {"r²SCAN+rVV10": 3.67, "HSE06-D3(BJ)": 4.59}, "band_edges_from_the_vacuum_eV": {"r²SCAN+rVV10": {"highest_filled": -5.09, "lowest_empty": -1.41}, "HSE06-D3(BJ)": {"highest_filled": -5.61, "lowest_empty": -1.02}}, "dipole_e_Å": 0.66, "positions_Å": "O75 -0.22 2.65 12.35; O78 -3.04 3.55 12.71; Hf89 -4.22 1.99 13.54; O96 0.09 5.10 13.84; Hf99 -1.30 3.52 13.94; O102 -2.18 1.49 14.03; O105 -2.34 5.45 14.24; O106 0.46 2.61 14.87; N109 -2.14 3.42 16.01; C110 -1.30 4.28 16.84; C111 -3.32 3.04 16.49; C112 -3.71 3.44 17.89; N113 -4.19 2.32 15.76; C114 -5.38 1.84 16.46; H115 -0.35 4.45 16.32; H116 -1.75 5.26 17.02; H117 -1.05 3.82 17.80; H118 -4.77 3.72 17.92; H119 -3.57 2.62 18.59; H120 -3.13 4.29 18.24; H121 -5.72 0.92 15.99; H122 -5.18 1.60 17.51; H123 -6.20 2.57 16.44; H124 0.25 1.97 15.56"}, {"state": "H(Me₂amd)", "formula": "C₄H₁₀N₂", "other_starts_relaxed_by_dft_lie_higher_by_eV": [0.05], "bonded_neighbours_Å": {"H1": "N2 1.00"}, "bader_charges_e": {"H1": 0.39, "N6": -1.24}}]}, "run_times": ["r²SCAN+rVV10 relaxation in our DFT code, with the learned potential PET-MAD choosing the steps, 4 runs (108 to 124 atoms): 40 to 142 s each on 16 vCPUs (AMD EPYC).", "r²SCAN+rVV10 single point in our DFT code, with a search for lower electronic states, 4 runs (108 to 124 atoms): 88 to 191 s each on 16 vCPUs (AMD EPYC).", "search for low forms with the learned potential PET-MAD and D3(BJ), 3 runs (111 to 124 atoms): 1,270 to 3,662 s each on 16 vCPUs (AMD EPYC, Intel Xeon).", "search for low forms with the learned potential PET-MAD and D3(BJ), 2 runs (108 to 111 atoms): 1,807 to 2,414 s each on 32 vCPUs (AMD EPYC).", "rev-vdW-DF2 single point in our DFT code, with a search for lower electronic states, 2 runs (108 to 124 atoms): 42 to 64 s each on 16 vCPUs (AMD EPYC).", "RPBE single point in our DFT code, with a search for lower electronic states, 2 runs (108 to 124 atoms): 43 to 76 s each on 16 vCPUs (AMD EPYC).", "HSE06-D3(BJ) single point in our DFT code, with a search for lower electronic states, 2 runs (108 to 124 atoms): 19 to 22 s each on one H200.", "ωB97M-V single point in our DFT code, with a search for lower electronic states, 2 runs (108 to 124 atoms): 44 to 45 s each on one H200.", "search for a molecule's low forms with the learned potential OrbMol-v2 (16 atoms): 80 s on 8 vCPUs (AMD EPYC).", "r²SCAN+rVV10 relaxation of a molecule in our DFT code, with the learned potential OrbMol-v2 choosing the steps, 2 runs (16 atoms): 28 to 30 s each on 16 vCPUs (AMD EPYC).", "r²SCAN+rVV10 single point of a molecule in our DFT code, with a search for lower electronic states, 2 runs (16 atoms): 45 to 47 s each on 8 vCPUs (AMD EPYC).", "rev-vdW-DF2 single point of a molecule in our DFT code, with a search for lower electronic states (16 atoms): 47 s on 8 vCPUs (AMD EPYC).", "RPBE single point of a molecule in our DFT code, with a search for lower electronic states (16 atoms): 29 s on 8 vCPUs (AMD EPYC).", "HSE06-D3(BJ) single point of a molecule in our DFT code, with a search for lower electronic states (16 atoms): 27 s on 16 vCPUs (AMD EPYC).", "ωB97M-V single point of a molecule in our DFT code, with a search for lower electronic states (16 atoms): 129 s on 16 vCPUs (AMD EPYC)."]}